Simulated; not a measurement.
{"formula": "Mg(BH4)2", "space_group": "P4_2nm", "property": "large polarons", "method": {"name": "r²SCAN, by Fröhlich's model and Feynman's solution of it, from the band masses, the Born charges and the vibrations at Γ", "program": "dft", "known_error": "In our tests on six simple semiconductors and halides, the electrons' coupling lay within 20% of the value that follows from measurements in five (listed by Devreese, arXiv:cond-mat/0004497) and was half of it in CuCl (whose measured phonon we took from memory), and holes, edges of d or f bands and compounds of Pb, Bi or Po weren't tested."}, "notes": ["The remaining notes are on the crystal's structure and ground state.", "The gap in r²SCAN is typically 20 to 30% too narrow, by our tests."], "structure": {"cell": {"a": 5.79, "c": 5.61}, "sites": [["Mg", "2a", 0, 0, 0], ["B", "4c", 0.2358, 0.2358, 0.2617], ["H", "4c", 0.2253, 0.2253, 0.4759], ["H", "4c", 0.3751, 0.3751, 0.185], ["H", "8d", 0.0476, 0.2986, 0.1888]], "relaxed_in": "r²SCAN", "starting_structure": "a calculated one from the Materials Project"}, "values": {"electron_frohlich_coupling": null, "electron_polaron_binding_meV": null, "electron_polaron_mass_m_e": null, "hole_frohlich_coupling": null, "hole_polaron_binding_meV": null, "hole_polaron_mass_m_e": null, "mean_longitudinal_polar_phonon_meV": null}, "ground_state": {"method": "r²SCAN", "program": "dft", "energy_above_hull_meV_per_atom": 31, "magnetic_order": "none"}, "notes_on_the_results": {"notes": ["A vibration at Γ is imaginary, at 197i cm⁻¹, so the crystal would distort. That vibration's kinetic energy is 92% H. The model can't be solved with that vibration. ε∞, which doesn't depend on the vibrations, is 2.62.", "The remaining notes are on the crystal's structure and ground state.", "The crystal lies 31 meV per atom above another structure of this formula, one from the Materials Project in space group I-4m2."]}, "run_times": {"this_property": ["r²SCAN DFPT Γ-point phonons, permittivity and Born charges with their ground state (22 atoms, 48 k-points, further k-points of its own for the field's response): 31 s on 16 vCPUs (AMD EPYC).", "r²SCAN single point with band energies (22 atoms, 48 k-points, bands at 49 k-points): 12 s on 4 vCPUs (AMD EPYC).", "Together these used 9.1 vCPU-minutes."]}}